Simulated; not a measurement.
{"formula": "Mn2Fe21B6", "space_group": "Fm-3m", "property": "orbital make-up of the electronic states", "method": {"name": "r²SCAN, with Löwdin's projections of the states", "program": "our DFT code", "known_error": "In our tests on 61 crystals, our DFT code and VASP agreed within 0.05 eV on a centre and 1 point on a share nine times in ten, but another choice of orbitals often changes a share by 10 to 60% of itself, and typically moves a centre by 0.1 eV, or by 0.3 for an early metal's d and 0.7 for a metal's p."}, "notes": ["Our DFT code projects the states on free atoms' orbitals, made orthogonal by Löwdin's method, and our own script averages over energy, so counts and shares are approximate.", "A shell's centre is the mean energy of the middle 80% of its filled states, over all its element's atoms, and its marks are the means around their 10% and 90% points. Its count includes its share of the bonds, so a formally empty shell has one too.", "Energies are from the Fermi level, and states are counted down to −12 eV, or −17 for B 2p. A shell may have gaps between its marks, so its centre is a mean and needn't be a level. Weight in a distant band can pull a mark far out, and the centre too.", "Densities of states are of both spins, and are converged to about 5%, except beside narrow peaks and in dips. Those at the Fermi level are averaged over about 0.1 eV, so beside a steep edge they take in its tail.", "The rest of the states lies in shells that aren't named, such as most elements' outer s, or in no orbital, as between the atoms. Most metals' empty p shells aren't projected on, so their neighbours' counts and shares take in part of that weight.", "The remaining notes are on the crystal's structure and ground state.", "r²SCAN puts the magnetic metals Cr, Fe and Co too low in energy beside many of their compounds, so one that has been made can seem unstable, most of all where that element is among its competing phases.", "r²SCAN can give a metal moments that are too large, or that the real one lacks, and can choose the wrong order."], "caution": "The crystal's structure or ground state is in some doubt; see the notes after the results.", "values": {"filled_shells": {"Mn 3d": {"electrons_per_atom": 5.4, "centre_eV": -3.76, "lower_mark_eV": -4.8, "upper_mark_eV": -1.6}, "Fe 3d": {"electrons_per_atom": 6.7, "centre_eV": -2.77, "lower_mark_eV": -5.0, "upper_mark_eV": -0.9}, "B 2p": {"electrons_per_atom": 2.9, "centre_eV": -4.4, "lower_mark_eV": -6.5, "upper_mark_eV": -1.7}}, "states_at_the_fermi_level_per_eV_per_atom": 0.69, "mean_states_per_eV_per_atom_in_ranges_from_the_fermi_level": {"−1.5 to 0 eV": 0.84, "−0.3 to 0 eV": 0.68, "0 to 0.3 eV": 0.58, "0 to 1.5 eV": 0.75}, "shares_at_the_fermi_level_percent": {"Fe 3d": 75, "B 2p": 7, "Mn 3d": 5, "the rest": 13}, "states_at_the_fermi_level_per_eV_per_atom_of_its_element": {"Mn 3d": 0.5, "Fe 3d": 0.72, "B 2p": 0.25}}, "structure": {"cell": {"a": 10.677}, "sites": [["Mn", "8c", 0.25, 0.25, 0.25], ["Fe", "4a", 0, 0, 0], ["Fe", "32f", 0.3841, 0.3841, 0.3841], ["Fe", "48h", 0, 0.1715, 0.1715], ["B", "24e", 0.2755, 0, 0]], "relaxed_in": "r²SCAN", "starting_structure": "a calculated one from the Alexandria database"}, "ground_state": {"method": "r²SCAN", "program": "our DFT code", "energy_above_hull_meV_per_atom": 52, "magnetic_order": "ferrimagnetic", "kind_of_order_is_decided_in_this_method": false}, "notes_on_the_results": {"notes": ["Within 1.5 eV of the Fermi level the density of states, per eV and atom and averaged over about 0.1 eV, is highest (1.50) at the lower end of that range. Within 1.5 eV of the Fermi level it is lowest (0.42) at +0.40 eV.", "The remaining notes are on the crystal's structure and ground state.", "The magnetic order is undecided, since the lowest states are too close to rank with confidence."]}, "run_times": {"this_property": ["Our DFT code, r²SCAN single point with density of states (29 atoms, 6×6×6 k-mesh, 11×11×11 k-mesh for the density of states, spin-polarised): 83 s on 16 vCPUs (AMD EPYC)."]}}